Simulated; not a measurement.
{"step": "SiBr2I* → SiBrI* + Br*", "face": "C54-TiSi₂(111)", "about": "Part of a network of reactions for the thermal atomic layer deposition of TiSi2 on itself. The slab was cut from the crystal at rev-vdW-DF2's lattice (a = 4.805, b = 8.267, c = 8.541 Å), and is 6.9 Å thick, with its lowest 42% of atoms held and Si outermost. In rev-vdW-DF2 it had the lowest surface energy of 26 endings of 9 low-index faces that aren't polar, each in its smallest cell, at chemical potentials midway between those of the film's equilibria with its two neighbouring solids. In rev-vdW-DF2's tests of this slab with Cl, CO and an adatom, a finer k-mesh than the energies' moved an energy of adsorption by up to 0.01 eV (1.1%), a wider cell (where the site was the same) by 0.006 eV (0.5%), and more held layers by 0.04 eV (3.5%), where the percentages are of those energies' mean size. The film is taken to be this form of the crystal, though it may grow in another, or be amorphous.", "method": "Plane-wave PAW DFT in our DFT code. rev-vdW-DF2 made the structures and vibrations, from starts that learned potentials proposed, and r²SCAN+rVV10, optB88-vdW and RPBE are single points on those structures. optB88-vdW is close kin to rev-vdW-DF2, so their agreement shows little, and RPBE has no dispersion, so it binds large fragments too weakly. A star marks what is adsorbed. Each fragment is alone in its cell on a clean face, where a film that grows is crowded and rough. Energies are electronic, with no zero-point energy unless they say so. The slab is Ti24Si48, with its lowest 30 atoms held, in a cell of 1.36 nm² by 22.5 Å, with a dipole correction. Its k-mesh is 2×2 shifted for structures and 3×3 for energies, which are extrapolated from a Gaussian smearing of 0.2 eV. Each energy had a search for lower electronic states. rev-vdW-DF2's also tested for a magnet, and the other methods have spin only where it found one. Wavenumbers are with the slab held still, so by the reduced mass the stretch of a bond to one of its atoms is too low, by up to about half where that atom is much the lighter. Reactants and products are each at their lowest found, and apart, from runs that aren't among those timed here. Atoms count as bonded within 1.22 times the sum of their covalent radii plus 0.1 Å, and hollows of different stacking aren't told apart.", "search": "The learned potential PET-MAD began 18 scans and 40 guesses with the bonds half made, and refined the lowest, which it also tried at 24 other places. Another learned potential climbed from 32 copies of the lowest tops. DFT tried 3 of the lowest paths, and a lower one may exist. Moves between sites and conformers are taken to be faster than the step. One calculator jumped between all these structures, which is the likely cause of any warning on its trajectory's energy.", "known_errors": ["Against 15 barriers of small molecules on Ru, Rh, Ir and NiAl, derived from measurements (three are those of functionals that match molecular beams, one of them RPBE), the mean absolute error was 0.41 eV (46% of the mean size) in rev-vdW-DF2, 0.50 (55%) in r²SCAN+rVV10, 0.35 (39%) in optB88-vdW and 0.16 (18%) in RPBE. On average rev-vdW-DF2 put the 7 from the gas 0.56 eV (77%) too low, the 5 splittings on the surface 0.29 eV (31%) too low and the 3 recombinations 0.28 eV (22%) too high. In rev-vdW-DF2, 29 differences between them of over 0.2 eV (0.87 on average) were 58% off, and 86% had the right sign. So rev-vdW-DF2 missed our pass mark (0.2 eV and 25%, with differences under 50% off and 85% right in sign). RPBE met it. Trends between faces are barely tested. No measured case had a halogen, a precursor or a large ligand, or was on Mo or a silicide.", "A random 162 steps were searched again on PET-MAD alone, about three times as hard and from another seed. In rev-vdW-DF2 its top was over 0.1 eV lower (about 14% of a typical barrier) in 24, and that much higher in 11. Only 10 of the lower ones were converged saddles that lead to the products, and those were at most 0.5 eV lower.", "As a test of the program alone, VASP made r²SCAN+rVV10 single points on the same structures for 1099 steps of smaller fragments without spin. Its barriers differed from our DFT code's by a mean 0.004 eV (0.6% of their mean size), and by at most 0.03."], "outcome": "The top is a saddle that was converged on DFT's forces, with a negative curvature along its mode. DFT relaxations from its two sides gave the structures before and after it. Those could stop at 0.05 eV/Å, so either may be a shelf and no true minimum.", "top_above_the_reactants_eV": {"rev-vdW-DF2": 0.16, "r²SCAN+rVV10": 0.18, "optB88-vdW": 0.16, "RPBE": 0.11, "range": "0.07 eV, 46% of their mean size (0.02 eV without RPBE)"}, "reaction_energy_eV": {"rev-vdW-DF2": -0.05, "r²SCAN+rVV10": -0.06, "optB88-vdW": -0.01, "RPBE": -0.07, "range": "0.06 eV, of values near zero (0.05 eV without RPBE)", "signs": "too near zero to tell"}, "rates": {"about": "By transition-state theory, at kT/h over the highest in free energy of the top and the two sides, with no tunnelling, diffusion or count of equivalent paths. Where two fragments meet, a constant is per site, and is to be multiplied by both coverages. The adsorbate's atoms vibrate harmonically on a rigid slab, with imaginary modes and those under 50 cm⁻¹ raised to that, which understates the entropy of what is loosely bound.", "°C": [200, 300, 400], "forward": {"rev-vdW-DF2_zero_point_change_to_the_top_eV": -0.01, "rev-vdW-DF2_prefactor_over_the_top_at_300_°C_per_s": "2.9e+12", "log10_rate_constant_per_s": {"rev-vdW-DF2": [10.8, 11.1, 11.3], "r²SCAN+rVV10": [10.7, 11.0, 11.2], "optB88-vdW": [10.9, 11.2, 11.4], "RPBE": [11.3, 11.5, 11.7], "range": [0.6, 0.5, 0.5], "range_without_RPBE": [0.2, 0.2, 0.2]}}, "backward": {"rev-vdW-DF2_zero_point_change_to_the_top_eV": 0.0, "rev-vdW-DF2_prefactor_over_the_top_at_300_°C_per_s": "1.8e+12", "log10_rate_constant_per_s": {"rev-vdW-DF2": [10.0, 10.4, 10.7], "r²SCAN+rVV10": [9.8, 10.2, 10.5], "optB88-vdW": [10.5, 10.8, 11.0], "RPBE": [10.4, 10.7, 10.9], "range": [0.7, 0.6, 0.5], "range_without_RPBE": [0.7, 0.6, 0.5]}}}, "in_rev-vdW-DF2": {"apart": {"SiBr2I*": "Si to 1 Si and 1 Ti; I to 1 Si", "Br*": "Br to 1 Si and 1 Ti", "SiBrI*": "Si to 2 Si and 1 Ti"}, "along_the_path": {"before": {"eV_against_the_top_on_the_structures_mesh": -0.11, "parting_Si2–Br3_Å": 2.37, "bonded": "Si to 1 Si and 1 Ti"}, "top": {"eV_against_the_top_on_the_structures_mesh": 0.0, "parting_Si2–Br3_Å": 3.02, "bonded": "Si to 1 Si and 1 Ti; Br to 1 Si"}, "after": {"eV_against_the_top_on_the_structures_mesh": -0.1, "parting_Si2–Br3_Å": 4.34, "bonded": "Si to 1 Si and 1 Ti; Br to 1 Si and 1 Ti"}}, "at_the_top": {"bonds_to_the_slab_Å": {"Si2–Ti(s)": [2.49], "Si2–Si(s)": [2.59], "Br3–Si(s)": [2.38]}, "own_bonds_Å": {"Br1–Si2": 2.27, "Si2–I4": 2.51}, "bader_charge_e": -0.72, "bader_charges_e": {"Br1": -0.62, "Si2": 0.9, "Br3": -0.58, "I4": -0.42}, "work_function_eV": {"clean": 4.68, "with_it": 5.08}, "d_band_centre_of_the_bonded_atoms_when_clean_eV": 1.13, "largest_move_of_a_slab_atom_Å": 0.23, "wavenumbers_cm-1": "37i 20 25 40 54 62 78 121 137 181 333 401", "structure_Å": "Br1 0.00 0.00 2.78; Si2 -0.87 1.64 1.48; Br3 1.09 3.73 2.45; I4 -2.63 2.68 2.93; Ti(s) -0.76 1.98 -0.98; Si(s) -2.42 0.21 -0.01; Si(s) 0.56 3.99 0.14"}}, "run_times": ["a search for a fragment's poses with the learned potential PET-MAD (76 atoms): 306 s on 16 vCPUs (AMD EPYC).", "a search for a step's saddles with the learned potential PET-MAD (76 atoms): 322 s on 16 vCPUs (Intel Xeon).", "rev-vdW-DF2 search for a saddle and its ends in our DFT code, with the learned potential PET-MAD choosing the steps, 2 runs (76 atoms): 309 to 329 s each on 16 vCPUs (AMD EPYC, Intel Xeon).", "rev-vdW-DF2 relaxation of a slab in our DFT code (72 atoms): 25 s on 16 vCPUs (AMD EPYC).", "rev-vdW-DF2 single point on a slab in our DFT code, with a search for lower electronic states, 3 runs (72 to 76 atoms): 15 to 673 s each on 16 vCPUs (AMD EPYC, Intel Xeon).", "r²SCAN+rVV10 single point on a slab in our DFT code, with a search for lower electronic states, 2 runs (72 to 76 atoms): 68 to 354 s each on 16 vCPUs (AMD EPYC, Intel Xeon).", "optB88-vdW single point on a slab in our DFT code, with a search for lower electronic states, 2 runs (72 to 76 atoms): 23 to 57 s each on 16 vCPUs (AMD EPYC).", "RPBE single point on a slab in our DFT code, with a search for lower electronic states, 2 runs (72 to 76 atoms): 31 to 67 s each on 16 vCPUs (AMD EPYC, Intel Xeon).", "searches for saddles and their ends with a learned potential, and not DFT (76 atoms): 10 s on one shared H100.", "rev-vdW-DF2 force constants of an adsorbate by finite differences in our DFT code (76 atoms): 339 s on 16 vCPUs (AMD EPYC)."]}